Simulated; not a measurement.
{"formula": "CsSrCl3", "space_group": "Pm-3m", "property": "dielectric response", "method": {"name": "r²SCAN perturbation theory for the field, and r²SCAN+rVV10 finite displacements for the vibrations, at 0 K", "program": "dft", "known_error": "In our tests against measurements, in r²SCAN, electronic permittivities of main-group and closed-shell compounds were typically 4% too high (65 crystals)."}, "notes": ["The indices and the reflectance, at normal incidence, hold well below the gap and above the vibrations, and the polarisability is by Clausius and Mossotti's relation.", "Tensors have x along a and y in the plane of a and b, and a Born tensor is that of the atom at its site's listed position, with a row for each direction of the field.", "The listed frequencies are harmonic, at Γ and transverse, with each degenerate set given once. Stability away from Γ wasn't calculated.", "The remaining notes are on the crystal's structure and ground state.", "The gap of a halide in r²SCAN+rVV10 is typically 25 to 35% too narrow, by our tests."], "caution": "The crystal's structure or ground state is in some doubt; see the notes after the results.", "structure": {"cell": {"a": 5.624}, "sites": [["Cs", "1a", 0, 0, 0], ["Sr", "1b", 0.5, 0.5, 0.5], ["Cl", "3c", 0, 0.5, 0.5]], "relaxed_in": "r²SCAN+rVV10", "starting_structure": "a calculated one from the Materials Cloud three-dimensional crystals database, as copied in the data set Massive Atomic Diversity"}, "values": {"static_permittivity": null, "electronic_permittivity": 2.48, "ionic_permittivity": null, "refractive_index": 1.58, "principal_refractive_indices": [1.576, 1.576, 1.576], "birefringence": 0.0, "reflectance_below_the_gap": 0.05, "electronic_polarisability_Å3_per_formula_unit": 14.0, "static_permittivity_tensor": null, "electronic_permittivity_tensor": [[2.48, 0, 0], [0, 2.48, 0], [0, 0, 2.48]], "born_charges_e": [{"site": "Cs", "mean": 1.29}, {"site": "Sr", "mean": 2.38}, {"site": "Cl", "mean": -1.22, "tensor": [[-1.83, 0, 0], [0, -0.92, 0], [0, 0, -0.92]]}], "infrared_active_frequencies_cm-1": [21, 73, 258], "permittivity_that_each_adds": null, "other_optical_frequencies_cm-1": [35], "highest_polar_longitudinal_frequency_cm-1": 290}, "ground_state": {"method": "r²SCAN+rVV10", "program": "dft", "energy_above_hull_meV_per_atom": 36, "magnetic_order": "none"}, "notes_on_the_results": {"notes": ["The static permittivity is too unsure to count as a result. It rests on a polar vibration so soft, at 21 cm⁻¹, that a small error in the forces would change it by more than a fifth. As calculated, the static permittivity would be 31.5. The polar vibrations' mean frequency, weighted by what each adds and taken over inverse squares, is only roughly 22 cm⁻¹.", "The lowest optical vibration's kinetic energy is 54% Cs and 40% Cl, and the highest one's 77% Cl and 23% Sr.", "The structure's symmetry forbids piezoelectricity.", "The remaining notes are on the crystal's structure and ground state.", "Another structure of this formula, one from the Materials Project in space group Pnma, lies 17 meV per atom below the crystal."]}, "run_times": {"this_property": ["r²SCAN+rVV10 finite-difference Γ-point phonons with their ground state (5 atoms, 54 k-points): 20 s on 4 vCPUs (AMD EPYC).", "r²SCAN DFPT permittivity and Born charges with their ground state (5 atoms, 54 k-points, further k-points of its own for the field's response): 15 s on 4 vCPUs (AMD EPYC).", "Together these used 2.3 vCPU-minutes."]}}